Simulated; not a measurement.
{"formula": "BaMnGe", "space_group": "P4/nmm", "property": "magnetocrystalline anisotropy and orbital moments", "method": {"name": "r²SCAN with spin–orbit coupling, in the projected form, by second variation, summed by tetrahedra", "program": "dft", "known_error": "On 20 ferromagnetic metals in our tests, given their measured structures and orders, it had the measured easy direction for 16 and the anisotropy constant within a factor of two for 10, but another order can reverse its sign. r²SCAN has no unique form for spins that can tilt. On 60 random magnets with small cells, in the DFT code but with smearing, older PAW data and coarser k-meshes, the spin–orbit part in its multicollinear form, which we trust less, differed from the projected form's by a median of 21%, and had the other sign for 6. In the projected form, second variation came within 10% of self-consistent runs for 56 of the 58 of those that had both."}, "notes": ["These values belong to the calculated collinear order, which may well not be the real one, and another order would have others.", "In the calculated order, spins are opposed in all of the Mn–Mn pairs at 3.18 Å and in none at 4.50 Å. The real crystal's pattern can be another.", "The anisotropy is for 0 K, and includes the dipolar energy. We haven't tested the orbital moments against measurements.", "The remaining notes are on the crystal's structure and ground state.", "r²SCAN can give a metal moments that are too large, or that the real one lacks, and can choose the wrong order.", "r²SCAN's large moments on Mn made several metals' volumes over 5% too large in our tests."], "caution": "Some of these results are doubtful; see the notes after them.", "values": {"anisotropy_constant_MJ_per_m3": 0.19, "anisotropy_energy_meV_per_magnetic_atom": 0.094, "easy_axis": "c", "direction_is_clear_of_the_k_point_error": true, "orbital_moments_μB": {"spins along c": {"Mn": 0.008}, "spins along a": {"Mn": 0.005}}}, "structure": {"origin_choice": 2, "cell": {"a": 4.498, "c": 7.985}, "sites": [["Ba", "2c", 0.25, 0.25, 0.3258], ["Mn", "2a", 0.75, 0.25, 0], ["Ge", "2c", 0.25, 0.25, 0.817]], "relaxed_in": "r²SCAN", "starting_structure": "a measured one from the Crystallography Open Database"}, "ground_state": {"method": "r²SCAN", "program": "dft", "energy_above_hull_meV_per_atom": 0, "magnetic_order": "antiferromagnetic"}, "notes_on_the_results": {"notes": ["Spin–orbit coupling is added to the collinear state by second variation. In r²SCAN the spin moments within atomic spheres are Mn ±4.09 μB.", "The easy axis is c. Spins at right angles to it, along a, cost 0.094 meV per magnetic atom more, so K = 0.186 MJ/m³, to within about 0.049 from the k-points and how they are summed.", "In meV per magnetic atom, the energy along a less that along c is made of −0.003 from spin–orbit coupling in second variation with smearing, +0.038 from removing the smearing and +0.059 from the dipolar fields between the atoms (without a sample's shape). Half the change in each element's spin–orbit energy is Ba −0.019, Mn +0.036, Ge −0.015. That splits what two elements cause together equally between them, and would add up to the first part if second order were exact. The shares leave out what removing the smearing adds, so they are at best a rough guide to which element causes the anisotropy.", "Orbital moments are means over a site's atoms, projected on orthogonalised (Löwdin) atomic orbitals, in second variation, and positive where parallel to the atom's spin.", "The elements' parts nearly cancel, so second variation may be far off a self-consistent result.", "The dipolar part is summed over the spin density of the run without spin–orbit coupling. It leaves out each atom's field on itself, taking an atom to be all the points that lie nearest to it. With touching spheres as the atoms, it would be +0.060 meV per magnetic atom, in place of +0.059.", "In its projected form, r²SCAN sees the spin density only along the direction that is being tested, so a tilt of the spins away from that direction has no exchange field.", "By the DFT code's own check, second variation's spin–orbit part may be off even in sign, through terms of higher order in the coupling or too coarse a k-mesh.", "The finest k-mesh has 1,152 points. The directions' energies are summed on it by tetrahedra, which have no smearing but converge more slowly with the k-mesh. The density, the spin and orbital moments and the elements' shares have a Gaussian smearing of 0.1 eV. The PAW data and the cutoff, of 528 eV, are the defaults of the DFT code."]}, "run_times": {"this_property": ["r²SCAN single point (12 atoms, 144 k-points, spin-polarised): 16 s on 4 vCPUs (Intel Xeon).", "NumPy and SciPy, dipolar sum over the spin density: 4 s on 4 vCPUs (Intel Xeon).", "r²SCAN single point with force-theorem magnetic anisotropy, continued from the converged state (12 atoms, 144 k-points, 1,152-point k-mesh for the non-self-consistent bands, spin-polarised): 3.6 min on 4 vCPUs (Intel Xeon).", "Together these used 16 vCPU-minutes."]}}